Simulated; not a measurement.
{"formula": "Nb2PdPt9", "space_group": "P4/mmm", "property": "relaxed structure and formation energy", "method": {"name": "r²SCAN", "program": "our DFT code", "known_error": "On alloys and other crystals with few anions or none in our tests, it missed measured formation enthalpies by 0.05 eV per atom and volumes by 1.5% on average. Its competing phases and elements may have used any of our builds. Put on one zero, their energies agreed within 0.13 meV per atom in nine of ten, but about one magnetic run in fifty ended in another state."}, "notes": ["A learned potential took the relaxation's first steps, and DFT finished it. No distortion of lower symmetry was looked for, except any that an order of spins or orbitals brings, so the crystal may be unstable against one.", "The values with spin–orbit coupling rest on a further run, with no atom moved. All the others leave it out. In our tests on six compounds, our DFT code and VASP differed by 0.01 eV per atom on average in the coupling's effect on the formation energy.", "The hull is built from a list of measured and predicted phases of these elements, in the same method. Most of those were relaxed by a learned potential and then loosely by DFT, which in a few left the potential's cell as it was.", "In our tests the cohesive energies of 22 transition metals missed by 0.4 eV per atom on average, and a compound carries its elements' errors in proportion.", "The states at the Fermi level are averaged over about 0.1 eV.", "A label such as Pt1 counts that element's sites, in the structure's order.", "The formation energy is relative to bcc Nb, fcc Pd (ferromagnetic in r²SCAN, unlike the real metal; the moments lower that metal by about 10 meV per Pd atom) and fcc Pt.", "Our list of phases has no other structure of this formula, so none was compared."], "values": {"formation_energy_eV_per_atom": -0.525, "energy_above_hull_meV_per_atom": 6, "cohesive_energy_eV_per_atom": 6.2, "band_gap_eV": 0.0, "states_at_fermi_level_per_eV_per_atom": 0.57, "unenhanced_sommerfeld_coefficient_mJ_per_K2_per_mol_of_atoms": 1.36, "density_g_per_cm3": 18.27, "volume_Å3_per_atom": 15.51, "magnetic_order": "none", "formation_energy_with_spin_orbit_eV_per_atom": -0.507, "band_gap_with_spin_orbit_eV": 0.0, "states_at_fermi_level_with_spin_orbit_per_eV_per_atom": 0.55, "dimensions_of_bonding": 3, "is_polar": false, "nearest_neighbours_Å": {"Nb–Pt": 2.68, "Pt–Pt": 2.77, "Pd–Pt": 2.8}, "neighbours": {"Nb": "12 Pt (4 at 2.68, 4 at 2.81 and 4 at 2.87 Å) [cuboctahedron]", "Pd": "12 Pt (4 at 2.80 and 8 at 2.84 Å) [cuboctahedron]", "Pt1": "4 Pd at 2.80 Å and 8 Pt at 2.84 Å [cuboctahedron]", "Pt2": "8 Pt (4 at 2.77 and 4 at 2.80 Å) and 4 Nb at 2.87 Å [cuboctahedron]", "Pt3": "8 Pt (4 at 2.77 and 4 at 2.78 Å) and 4 Nb at 2.81 Å [cuboctahedron]", "Pt4": "2 Nb at 2.68 Å, 8 Pt (2 at 2.78, 4 at 2.80 and 2 at 2.84 Å) and 2 Pd at 2.84 Å [cuboctahedron]"}, "shortest_distances_of_other_pairs_Å": {"Nb–Pd": 3.84, "Nb–Nb": 3.96, "Pd–Pd": 3.96}, "lowest_mixture_of_other_formulas": [{"formula": "NbPt8", "space_group": "I4/mmm", "share_of_atoms": 0.412, "formation_energy_eV_per_atom": -0.415, "structure_is_by_analogy": true}, {"formula": "NbPt3", "space_group": "Pmmn", "share_of_atoms": 0.4, "formation_energy_eV_per_atom": -0.724, "structure_is_from": "the Materials Project"}, {"formula": "NbPd4Pt4", "space_group": "I4/mmm", "share_of_atoms": 0.188, "formation_energy_eV_per_atom": -0.375, "structure_is_from": "Alexandria"}], "energy_above_that_mixture_meV_per_atom": 6}, "structure": {"cell": {"a": 3.964, "c": 11.848}, "sites": [["Nb", "2g", 0, 0, 0.3244], ["Pd", "1a", 0, 0, 0], ["Pt", "1c", 0.5, 0.5, 0], ["Pt", "2e", 0, 0.5, 0.5], ["Pt", "2h", 0.5, 0.5, 0.3366], ["Pt", "4i", 0, 0.5, 0.1717]], "relaxed_in": "r²SCAN", "before_relaxation": {"source": "a calculated one from the Alexandria database", "space_group": "P4/mmm", "cell": {"a": 3.994, "c": 11.943}, "sites": [["Nb", "2g", 0, 0, 0.3247], ["Pd", "1a", 0, 0, 0], ["Pt", "1c", 0.5, 0.5, 0], ["Pt", "2e", 0, 0.5, 0.5], ["Pt", "2h", 0.5, 0.5, 0.3363], ["Pt", "4i", 0, 0.5, 0.1714]]}}, "notes_on_the_results": {"notes": ["No lower state came from starting with parallel or opposed spins."]}, "run_times": {"relaxation_and_ground_state": ["The learned potential PET-MAD, first guess at the structure, which DFT may not use (12 atoms): 12 s on 4 vCPUs (AMD EPYC).", "Our DFT code, r²SCAN single point, 9 runs (12 atoms): from 10 s (256 k-points, light settings) to 24 s (486 k-points) on 4 vCPUs (AMD EPYC), summing to 2.4 min.", "Our DFT code, r²SCAN single point, 3 runs (24 atoms, spin-polarised, light settings): from 13 s (98 k-points) to 25 s (128 k-points) on 16 vCPUs (AMD EPYC), summing to 54 s.", "Our DFT code, r²SCAN relaxation, 2 runs (12 atoms, 5 steps): 11 s (196 k-points) and 12 s (486 k-points) on 16 vCPUs (AMD EPYC).", "Our DFT code, r²SCAN single point with band energies (12 atoms, 256 k-points, bands at 126 k-points): 15 s on 16 vCPUs (AMD EPYC).", "Our DFT code, r²SCAN single point with density of states (12 atoms, 150 k-points, 1,200-point k-mesh for the density of states): 14 s on 16 vCPUs (AMD EPYC).", "Our DFT code, r²SCAN+SOC single point with density of states (12 atoms, 150 k-points, 1,200-point k-mesh for the density of states): 30 s on 16 vCPUs (AMD EPYC).", "Together these used 47 vCPU-minutes."]}}